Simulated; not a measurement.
{"formula": "Au2Ga2Sn", "space_group": "P6_3/mmc", "property": "surface energy and work function", "of": {"face": "(0 0 0 1)", "termination": "Ga, with Au at 0.92 Å beneath it as cut"}, "method": {"name": "r²SCAN on a slab", "program": "dft", "known_error": "In our r²SCAN tests, work functions were 0.2 eV too low on average and up to 0.7 (37 faces of 16 crystals), and five elements' mean surface energies within 21% of measurement; compounds' are untested."}, "notes": ["The surface stress is rough: in our test on one face of a metal, it went from 0.8 to 1.9 N/m with the mesh and the thickness.", "The cut breaks 18.9 Ga–Ga (2.99 Å) and 12.6 Au–Ga (2.60 Å) bonds per nm², for the two new faces together.", "The slab is bare and stoichiometric. A learned potential (PET-OMat) chose its cut and starting positions, from which r²SCAN relaxed it. A reconstruction may have been missed, and no other thickness was tried.", "The values leave out spin–orbit coupling."], "values": {"surface_energy_J_per_m2": 0.82, "work_function_eV": 4.22, "tensile_surface_stress_averaged_over_directions_N_per_m": 0.2, "outer_atoms_move_out_from_slab_middle_A": {"Ga": -0.17}}, "structure": {"cell": {"a": 4.28, "c": 12.853}, "sites": [["Au", "4f", "1/3", "2/3", 0.1368], ["Ga", "4f", "1/3", "2/3", 0.5652], ["Sn", "2b", 0, 0, 0.25]], "relaxed_in": "r²SCAN", "starting_structure": "a calculated one, made by putting other elements into a structure from the Materials Project or the Crystallography Open Database and relaxing it with the learned potential PET-OMat", "slab": {"atoms": 10, "thickness_A": 12.9, "surface_cell": {"a": 4.28, "b": 4.28, "gamma": 120.0}}}, "ground_state": {"method": "r²SCAN", "program": "dft", "energy_above_hull_meV_per_atom": 0, "magnetic_order": "none"}, "run_times": {"this_property": ["The learned potential PET-OMat, first guess at the structure, which DFT may not use (10 atoms): 8 s on 4 vCPUs (Intel Xeon).", "The learned potential PET-OMat, screening and relaxations of candidate slabs, 3 runs (at most 112 atoms): from 31 s (1 face) to 4.3 min (15 faces) on 16 vCPUs, summing to 5.9 min.", "r²SCAN relaxation in a fixed cell, 2 runs (cell with vacuum): 24 s (10 atoms, 81 k-points, 5 steps) and 5.9 min (30 atoms, 27 k-points, 6 steps) on 4 vCPUs.", "r²SCAN relaxation in a fixed cell, 2 runs (30 atoms, 27 k-points, cell with vacuum): 2.2 min (7 steps) and 2.9 min (5 steps) on 16 vCPUs (Intel Xeon).", "r²SCAN single point, 4 runs (10 atoms): from 16 s (169 k-points, cell with vacuum) to 1.9 min (988 k-points) on 4 vCPUs (AMD EPYC), summing to 3.8 min.", "r²SCAN single point, 3 runs (30 atoms, cell with vacuum): from 28 s (65 k-points) to 3.5 min (52 k-points) on 16 vCPUs, summing to 5.3 min.", "Together these used 5.0 vCPU-hours.", "These runs were for 4 cuts of its faces together."]}}